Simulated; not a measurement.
{"formula": "MgCr3(SO4)6", "space_group": "R3", "property": "band gap", "method": {"name": "HSE06, without phonons or spin–orbit coupling", "program": "dft", "known_error": "In our tests on 44 magnetic insulators of 3d metals, HSE06 missed the measured gap, mostly an edge of absorption, by 0.7 eV on average, and was usually too wide."}, "notes": ["The least direct gap is taken within one spin.", "HSE06 can hold up moments and open a false gap in a compound that is really a metal, as many with one d electron or a mixed valence are.", "Coordinates of k are in the reciprocal axes of the conventional cell.", "The remaining notes are on the crystal's structure and ground state.", "r²SCAN+U can choose the wrong magnetic order, or give one to a crystal that really has none."], "structure": {"cell": {"a": 8.126, "c": 22.241}, "sites": [["Mg", "3a", 0, 0, 0.0002], ["Cr", "3a", 0, 0, 0.2055], ["Cr", "3a", 0, 0, 0.5108], ["Cr", "3a", 0, 0, 0.7138], ["S", "9b", 0.0422, 0.6683, 0.7758], ["S", "9b", 0.0459, 0.3746, 0.2734], ["O", "9b", 0.021, 0.8056, 0.053], ["O", "9b", 0.039, 0.2155, 0.9448], ["O", "9b", 0.082, 0.2182, 0.5604], ["O", "9b", 0.0983, 0.2317, 0.2563], ["O", "9b", 0.1405, 0.459, 0.331], ["O", "9b", 0.1664, 0.7075, 0.4361], ["O", "9b", 0.1902, 0.7531, 0.8232], ["O", "9b", 0.1913, 0.7484, 0.1288]], "relaxed_in": "r²SCAN+U (U = 1 eV on Cr)", "starting_structure": "a calculated one from the Materials Project"}, "values": {"band_gap_eV": 1.4, "gap_type": "indirect", "valence_top_at": "zone-boundary point k = (0.5, 0, 0.5)", "conduction_bottom_at": "Γ", "least_direct_gap_eV": 1.44, "least_direct_gap_at": "zone-boundary point k = (0.5, 0, 0.5)", "sizes_of_the_largest_moments_within_atomic_spheres_μB": {"Cr": 2.46}}, "ground_state": {"method": "r²SCAN+U", "program": "dft", "energy_above_hull_meV_per_atom": 13, "band_gap_eV": 0.19, "magnetic_order": "ferromagnetic"}, "notes_on_the_results": {"notes": ["Both edges belong to the majority spin."]}, "run_times": {"this_property": ["HSE06 single point with band energies, 2 runs (34 atoms, 16 k-points, spin-polarised): 1.8 min (bands at 2 k-points) and 3.5 min (bands at 9 k-points) on 16 vCPUs (AMD EPYC)."]}}